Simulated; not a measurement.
{"material": "amorphous Hf₀.₈Zr₀.₂O₁.₂₂N₀.₅₂ on Ge", "family": "amorphous insulators on silicon, germanium and other cubic channels", "design": {"channel": "Ge", "host": "Hf", "guest": "Zr", "share": 0.2, "nitrogen": 0.3}, "what": "one periodic stack of amorphous Hf₀.₈Zr₀.₂O₁.₂₂N₀.₅₂ and Ge(001), with two interfaces", "formula": "Hf37Zr9Ge88N28O66", "method": "A stack is periodic, with two abrupt interfaces on Ge(001), and has no native oxide, interlayer, hydrogen or fixed charge. The insulator has just enough extra anions to take the electrons of the faces' cut bonds. The insulator was melted and quenched between the faces by the learned potential PET-MAD, with every mass set to 25 u, under restraints that keep the channel whole, its back bonds free of anions, the anions apart and the film unpolarised. Then r²SCAN relaxed it for up to about eight steps at one k-point, with the channel's inner planes held, and lined up the two sides by the potentials at their atoms. The insulator's edges are medians over 6 cells of the glass alone, which PET-MAD quenched and r²SCAN relaxed. They are from PBE0 with 1/ε∞ of exact exchange, in one snapshot of PET-MAD's zero-point and 300 K vibrations. The channel's edges are HSE06's at r²SCAN's lattice, with the valence edge raised as spin–orbit coupling raises r²SCAN's. The code is our DFT code, but for the channel's lattice and spin–orbit shift and the glass's ε∞, which are VASP's.", "check_against_measurements": {"summary": "This method failed its check, against internal photoemission from one group on 12 channels and photoemission from seven groups on silicon. Between channels, a change in the insulator's conduction edge over the channel's valence edge was 0.68 eV off (root mean square), where 0.5 was allowed and predicting no change gives 0.70. A change of insulator was 0.69 eV off for electrons, against 0.64, and 0.87 for holes, against 0.92. Without silica, both were about twice as far off as predicting no change. Against internal photoemission, the conduction edges of insulators other than silica lay 0.5 eV too low on silicon, on average, and 0.5 eV too high on germanium. Barriers for holes were 0.7 eV too high on average, and Al₂O₃'s and HfO₂'s on silicon 0.9 to 2.3 eV too high. Nine of the alloy channels weren't compared, SiGe among them. The channel's gap, which the barrier for electrons subtracts, is unchecked, as are the density, the permittivity and the bonds.", "properties": {}}, "caveats": ["The potential feels no long-range field, and it sets where the ions near the interface end up, and so the interface's dipole. Melting eight pairs again in r²SCAN moved their mean barriers by up to 0.7 eV, and the standard errors leave that out.", "A stack has a gap if r²SCAN gives it over 0.3 eV at its one k-point. The others are averaged in, and the mean is unsound if they are the majority.", "By our own rule, a cell is partly crystallised if its cations' strongest Bragg peak is over half a perfect crystal's. Glassy ones have 0.15 to 0.4 of it, and some lie between.", "The hybrid's gaps of these glasses can miss those of real films by about 2 eV either way. Silica's is 9.9 eV against a measured 8.9 (Afanas'ev and Stesmans, 2000)."], "against_photoemission": "This very pair wasn't compared. In the check's HfO₂ on Ge, the insulator's conduction edge over the channel's valence edge is 0.52 eV above one group's measured value, and the barrier for holes is within 0.1 eV of what follows from that group's gap of the insulator. Nitrogen moves the valence edge, and this design may miss by another amount.", "this_stack": {"electron_barrier_ev": 1.932, "hole_barrier_ev": 1.768, "r2scan_gap_at_one_k_point_ev": 0.536}, "mean_of_all_stacks": {"electron_barrier_ev": 1.914, "hole_barrier_ev": 1.787, "percent_with_a_gap": 50.0}, "partly_crystallised": false, "strongest_bragg_peak_of_the_cations": 0.294, "mean_atom_of_the_channel_faces": {"bonds_to_insulator_anions": 1.938, "bonds_to_insulator_cations": 0.125, "bonds_along_the_face": 0.0, "share_with_under_four_bonds": 0.062}, "largest_force_left_ev_angstrom": 0.12, "quench_ps": 13.8, "structure_from_learned_potential": {"lattice_angstrom": [[11.361, 0.0, 0.0], [0.0, 11.361, 0.0], [0.0, 0.0, 30.522]], "sites_fractional": [["Ge", 0.9964, 0.9827, 0.4671], ["Ge", 0.2681, 0.2815, 0.4588], ["Ge", 0.0164, 0.5004, 0.464], ["Ge", 0.2244, 0.7076, 0.4763], ["Ge", 0.5086, 0.0168, 0.4589], ["Ge", 0.7305, 0.2159, 0.4643], ["Ge", 0.499, 0.4661, 0.4833], ["Ge", 0.7955, 0.7342, 0.473], ["Ge", 0.1291, 0.3835, 0.4131], ["Ge", 0.369, 0.1265, 0.4138], ["Ge", 0.1396, 0.8633, 0.4239], ["Ge", 0.381, 0.6033, 0.428], ["Ge", 0.6218, 0.3754, 0.4229], ["Ge", 0.8821, 0.1214, 0.4197], ["Ge", 0.6292, 0.8538, 0.4262], ["Ge", 0.8805, 0.6097, 0.416], ["Ge", 0.001, 0.2485, 0.3726], ["Ge", 0.245, 0.9947, 0.3725], ["Ge", 0.0028, 0.7504, 0.3742], ["Ge", 0.257, 0.5084, 0.3713], ["Ge", 0.5021, 0.253, 0.372], ["Ge", 0.7479, 0.9915, 0.3756], ["Ge", 0.4965, 0.7414, 0.3773], ["Ge", 0.7449, 0.4939, 0.373], ["Ge", 0.125, 0.125, 0.3257], ["Ge", 0.375, 0.375, 0.3257], ["Ge", 0.125, 0.625, 0.3257], ["Ge", 0.375, 0.875, 0.3257], ["Ge", 0.625, 0.125, 0.3257], ["Ge", 0.875, 0.375, 0.3257], ["Ge", 0.625, 0.625, 0.3257], ["Ge", 0.875, 0.875, 0.3257], ["Ge", 0.0, 0.0, 0.2792], ["Ge", 0.25, 0.25, 0.2792], ["Ge", 0.0, 0.5, 0.2792], ["Ge", 0.25, 0.75, 0.2792], ["Ge", 0.5, 0.0, 0.2792], ["Ge", 0.75, 0.25, 0.2792], ["Ge", 0.5, 0.5, 0.2792], ["Ge", 0.75, 0.75, 0.2792], ["Ge", 0.125, 0.375, 0.2326], ["Ge", 0.375, 0.125, 0.2326], ["Ge", 0.125, 0.875, 0.2326], ["Ge", 0.375, 0.625, 0.2326], ["Ge", 0.625, 0.375, 0.2326], ["Ge", 0.875, 0.125, 0.2326], ["Ge", 0.625, 0.875, 0.2326], ["Ge", 0.875, 0.625, 0.2326], ["Ge", 0.0, 0.25, 0.1861], ["Ge", 0.25, 0.0, 0.1861], ["Ge", 0.0, 0.75, 0.1861], ["Ge", 0.25, 0.5, 0.1861], ["Ge", 0.5, 0.25, 0.1861], ["Ge", 0.75, 0.0, 0.1861], ["Ge", 0.5, 0.75, 0.1861], ["Ge", 0.75, 0.5, 0.1861], ["Ge", 0.125, 0.125, 0.1396], ["Ge", 0.375, 0.375, 0.1396], ["Ge", 0.125, 0.625, 0.1396], ["Ge", 0.375, 0.875, 0.1396], ["Ge", 0.625, 0.125, 0.1396], ["Ge", 0.875, 0.375, 0.1396], ["Ge", 0.625, 0.625, 0.1396], ["Ge", 0.875, 0.875, 0.1396], ["Ge", 0.9968, 0.0029, 0.0916], ["Ge", 0.2484, 0.2543, 0.091], ["Ge", 0.9939, 0.4983, 0.0922], ["Ge", 0.2514, 0.7542, 0.0941], ["Ge", 0.5054, 0.9952, 0.0934], ["Ge", 0.7524, 0.2563, 0.0881], ["Ge", 0.5061, 0.4931, 0.0907], ["Ge", 0.7468, 0.7576, 0.0928], ["Ge", 0.1125, 0.3744, 0.0427], ["Ge", 0.3938, 0.1326, 0.0505], ["Ge", 0.1325, 0.8843, 0.0477], ["Ge", 0.3748, 0.6245, 0.0504], ["Ge", 0.6407, 0.391, 0.0358], ["Ge", 0.8708, 0.1204, 0.0403], ["Ge", 0.6366, 0.8881, 0.0426], ["Ge", 0.8696, 0.6314, 0.0484], ["Ge", 0.0153, 0.2205, 0.9912], ["Ge", 0.2515, 0.0303, 0.0042], ["Ge", 0.0124, 0.745, 0.0079], ["Ge", 0.2132, 0.5397, 0.0071], ["Ge", 0.5287, 0.2308, 0.9989], ["Ge", 0.7306, 0.0325, 0.9849], ["Ge", 0.5075, 0.7456, 0.0069], ["Ge", 0.736, 0.5688, 0.9862], ["Hf", 0.8774, 0.3274, 0.5568], ["N", 0.1716, 0.5394, 0.5684], ["O", 0.6232, 0.796, 0.7824], ["O", 0.0758, 0.9796, 0.8968], ["O", 0.2349, 0.0524, 0.7381], ["O", 0.7875, 0.1837, 0.8636], ["O", 0.4456, 0.264, 0.7702], ["O", 0.8196, 0.938, 0.7711], ["Hf", 0.1404, 0.6051, 0.9131], ["N", 0.6994, 0.7645, 0.8715], ["Hf", 0.1713, 0.1247, 0.9084], ["O", 0.9974, 0.1865, 0.9326], ["N", 0.0605, 0.9327, 0.7914], ["Zr", 0.5586, 0.5908, 0.7655], ["O", 0.135, 0.6751, 0.6555], ["Hf", 0.4645, 0.8566, 0.7426], ["O", 0.7728, 0.2277, 0.5208], ["N", 0.283, 0.2622, 0.8846], ["N", 0.4436, 0.0227, 0.5139], ["N", 0.552, 0.2362, 0.8577], ["O", 0.1812, 0.7053, 0.8126], ["O", 0.147, 0.4393, 0.793], ["Zr", 0.0819, 0.5089, 0.6715], ["Hf", 0.6096, 0.2695, 0.6266], ["O", 0.4149, 0.8322, 0.9737], ["Hf", 0.9594, 0.9747, 0.7354], ["O", 0.4984, 0.9684, 0.5913], ["O", 0.882, 0.6439, 0.6622], ["O", 0.2765, 0.5123, 0.8698], ["N", 0.5313, 0.7169, 0.7034], ["Hf", 0.3634, 0.8778, 0.9157], ["O", 0.2075, 0.2689, 0.5132], ["Hf", 0.3598, 0.1864, 0.5412], ["N", 0.1117, 0.6436, 0.9793], ["O", 0.998, 0.1498, 0.7541], ["O", 0.6787, 0.8396, 0.636], ["O", 0.4089, 0.97, 0.6895], ["O", 0.2827, 0.8643, 0.6228], ["O", 0.1582, 0.1499, 0.983], ["O", 0.5156, 0.4775, 0.9129], ["Hf", 0.2959, 0.3941, 0.7608], ["O", 0.4797, 0.0336, 0.7729], ["N", 0.7044, 0.2093, 0.7655], ["O", 0.9145, 0.8292, 0.9762], ["O", 0.7413, 0.375, 0.5975], ["O", 0.462, 0.7371, 0.8897], ["O", 0.8651, 0.3773, 0.7839], ["O", 0.276, 0.7664, 0.5288], ["N", 0.4447, 0.7089, 0.6097], ["N", 0.4913, 0.2246, 0.6783], ["Hf", 0.6999, 0.3155, 0.8279], ["Hf", 0.1366, 0.0928, 0.7955], ["O", 0.5994, 0.6562, 0.9714], ["N", 0.8385, 0.6901, 0.5275], ["O", 0.1543, 0.0694, 0.6476], ["Hf", 0.798, 0.8034, 0.8162], ["O", 0.2806, 0.2821, 0.7094], ["O", 0.306, 0.2934, 0.591], ["Hf", 0.8441, 0.8032, 0.9168], ["O", 0.3198, 0.5333, 0.6428], ["Zr", 0.2535, 0.6694, 0.6017], ["Hf", 0.8952, 0.5428, 0.7613], ["Hf", 0.3714, 0.3931, 0.9197], ["N", 0.7251, 0.3316, 0.6841], ["O", 0.8526, 0.8554, 0.6918], ["Zr", 0.0742, 0.8394, 0.8512], ["Hf", 0.9991, 0.6017, 0.5507], ["Hf", 0.3914, 0.1678, 0.8371], ["O", 0.734, 0.9367, 0.5527], ["O", 0.6729, 0.5859, 0.649], ["O", 0.6654, 0.9881, 0.8321], ["O", 0.9505, 0.4768, 0.6048], ["Hf", 0.8572, 0.2586, 0.7302], ["Hf", 0.5514, 0.8495, 0.8444], ["Zr", 0.3425, 0.9189, 0.5572], ["Hf", 0.587, 0.3238, 0.7276], ["N", 0.2428, 0.0593, 0.5612], ["O", 0.6966, 0.1148, 0.6124], ["Hf", 0.3894, 0.1386, 0.7246], ["N", 0.6159, 0.1341, 0.9633], ["O", 0.6209, 0.4315, 0.7816], ["Hf", 0.3465, 0.6599, 0.8404], ["Hf", 0.9874, 0.7851, 0.6471], ["N", 0.9955, 0.7062, 0.8956], ["Hf", 0.4926, 0.5818, 0.653], ["N", 0.9689, 0.4303, 0.5149], ["O", 0.6255, 0.9419, 0.7121], ["O", 0.2514, 0.2443, 0.7995], ["N", 0.0878, 0.6321, 0.4876], ["N", 0.6352, 0.0971, 0.4787], ["O", 0.262, 0.4967, 0.9533], ["Hf", 0.0724, 0.0693, 0.5896], ["Zr", 0.4976, 0.8559, 0.6404], ["O", 0.0117, 0.9952, 0.5259], ["Hf", 0.201, 0.6624, 0.75], ["O", 0.0341, 0.6216, 0.7328], ["O", 0.8818, 0.8743, 0.4764], ["O", 0.53, 0.6088, 0.8305], ["O", 0.4139, 0.2898, 0.9674], ["Hf", 0.1438, 0.3582, 0.8499], ["N", 0.4758, 0.9886, 0.8817], ["N", 0.7844, 0.9931, 0.9292], ["N", 0.0111, 0.2327, 0.5801], ["O", 0.0721, 0.8755, 0.6975], ["O", 0.2806, 0.0135, 0.9456], ["N", 0.7876, 0.6055, 0.9308], ["Hf", 0.3387, 0.3557, 0.6514], ["Hf", 0.228, 0.9423, 0.6804], ["Zr", 0.8938, 0.5551, 0.8745], ["O", 0.0617, 0.189, 0.8508], ["O", 0.2368, 0.7623, 0.8899], ["O", 0.3554, 0.5724, 0.7785], ["O", 0.2546, 0.0461, 0.8478], ["N", 0.9305, 0.9558, 0.6141], ["N", 0.89, 0.6484, 0.8134], ["Hf", 0.6172, 0.0631, 0.5484], ["O", 0.2947, 0.793, 0.7237], ["Hf", 0.7205, 0.7308, 0.688], ["O", 0.5026, 0.4143, 0.6263], ["Zr", 0.6252, 0.0962, 0.8924], ["O", 0.153, 0.371, 0.6414], ["Hf", 0.6684, 0.0325, 0.7669], ["Zr", 0.8927, 0.864, 0.5503], ["Hf", 0.1434, 0.3626, 0.5724], ["O", 0.7283, 0.4704, 0.8617], ["O", 0.4066, 0.808, 0.8048], ["O", 0.4074, 0.3234, 0.4857], ["Hf", 0.7817, 0.9903, 0.6473], ["Hf", 0.8073, 0.4707, 0.6485], ["O", 0.9351, 0.4223, 0.6993], ["N", 0.041, 0.4627, 0.8883], ["O", 0.482, 0.4732, 0.7156], ["O", 0.843, 0.0922, 0.698], ["Hf", 0.6207, 0.6021, 0.8933], ["O", 0.2178, 0.5023, 0.7154], ["O", 0.5231, 0.2132, 0.5692], ["N", 0.0272, 0.7557, 0.5828], ["N", 0.8969, 0.8994, 0.8591], ["Hf", 0.9086, 0.069, 0.8876], ["O", 0.7398, 0.6072, 0.7387]]}, "structure_after_r2scan": {"lattice_angstrom": [[11.361, 0.0, 0.0], [0.0, 11.361, 0.0], [0.0, 0.0, 30.522]], "sites_fractional": [["Ge", 0.9893, 0.9868, 0.4662], ["Ge", 0.2675, 0.2842, 0.4574], ["Ge", 0.0178, 0.5032, 0.465], ["Ge", 0.2222, 0.7133, 0.4762], ["Ge", 0.5088, 0.0207, 0.4609], ["Ge", 0.7248, 0.2186, 0.463], ["Ge", 0.4977, 0.4693, 0.4847], ["Ge", 0.7913, 0.7403, 0.4722], ["Ge", 0.1267, 0.3857, 0.4124], ["Ge", 0.369, 0.1262, 0.4144], ["Ge", 0.1344, 0.8679, 0.4234], ["Ge", 0.383, 0.6074, 0.4278], ["Ge", 0.6184, 0.3792, 0.4216], ["Ge", 0.8781, 0.1252, 0.4183], ["Ge", 0.6261, 0.858, 0.4256], ["Ge", 0.8783, 0.6123, 0.4165], ["Ge", 0.0002, 0.2492, 0.3719], ["Ge", 0.2455, 0.9952, 0.3723], ["Ge", 0.0021, 0.7499, 0.3744], ["Ge", 0.2583, 0.5106, 0.3719], ["Ge", 0.5016, 0.2534, 0.3725], ["Ge", 0.7475, 0.9917, 0.3756], ["Ge", 0.4963, 0.7437, 0.3764], ["Ge", 0.7456, 0.4944, 0.3723], ["Ge", 0.125, 0.125, 0.3257], ["Ge", 0.375, 0.375, 0.3257], ["Ge", 0.125, 0.625, 0.3257], ["Ge", 0.375, 0.875, 0.3257], ["Ge", 0.625, 0.125, 0.3257], ["Ge", 0.875, 0.375, 0.3257], ["Ge", 0.625, 0.625, 0.3257], ["Ge", 0.875, 0.875, 0.3257], ["Ge", 0.0, 0.0, 0.2792], ["Ge", 0.25, 0.25, 0.2792], ["Ge", 0.0, 0.5, 0.2792], ["Ge", 0.25, 0.75, 0.2792], ["Ge", 0.5, 0.0, 0.2792], ["Ge", 0.75, 0.25, 0.2792], ["Ge", 0.5, 0.5, 0.2792], ["Ge", 0.75, 0.75, 0.2792], ["Ge", 0.125, 0.375, 0.2326], ["Ge", 0.375, 0.125, 0.2326], ["Ge", 0.125, 0.875, 0.2326], ["Ge", 0.375, 0.625, 0.2326], ["Ge", 0.625, 0.375, 0.2326], ["Ge", 0.875, 0.125, 0.2326], ["Ge", 0.625, 0.875, 0.2326], ["Ge", 0.875, 0.625, 0.2326], ["Ge", 0.0, 0.25, 0.1861], ["Ge", 0.25, 0.0, 0.1861], ["Ge", 0.0, 0.75, 0.1861], ["Ge", 0.25, 0.5, 0.1861], ["Ge", 0.5, 0.25, 0.1861], ["Ge", 0.75, 0.0, 0.1861], ["Ge", 0.5, 0.75, 0.1861], ["Ge", 0.75, 0.5, 0.1861], ["Ge", 0.125, 0.125, 0.1396], ["Ge", 0.375, 0.375, 0.1396], ["Ge", 0.125, 0.625, 0.1396], ["Ge", 0.375, 0.875, 0.1396], ["Ge", 0.625, 0.125, 0.1396], ["Ge", 0.875, 0.375, 0.1396], ["Ge", 0.625, 0.625, 0.1396], ["Ge", 0.875, 0.875, 0.1396], ["Ge", 0.9968, 0.0032, 0.092], ["Ge", 0.2476, 0.2524, 0.0912], ["Ge", 0.9939, 0.4962, 0.0926], ["Ge", 0.2491, 0.7556, 0.0948], ["Ge", 0.5055, 0.9949, 0.0938], ["Ge", 0.7513, 0.2573, 0.0884], ["Ge", 0.5043, 0.4932, 0.0921], ["Ge", 0.7471, 0.7571, 0.0935], ["Ge", 0.113, 0.3738, 0.0422], ["Ge", 0.3907, 0.1288, 0.0503], ["Ge", 0.1297, 0.8838, 0.0472], ["Ge", 0.3707, 0.622, 0.0524], ["Ge", 0.634, 0.3887, 0.0372], ["Ge", 0.8688, 0.1203, 0.0409], ["Ge", 0.6373, 0.8876, 0.0429], ["Ge", 0.8693, 0.6298, 0.0497], ["Ge", 0.016, 0.2161, 0.9918], ["Ge", 0.2484, 0.0289, 0.004], ["Ge", 0.0075, 0.7448, 0.009], ["Ge", 0.2098, 0.5415, 0.0082], ["Ge", 0.5231, 0.23, 0.9999], ["Ge", 0.7287, 0.035, 0.9853], ["Ge", 0.5066, 0.7414, 0.0114], ["Ge", 0.7344, 0.5655, 0.9884], ["Hf", 0.8736, 0.3382, 0.5574], ["N", 0.1657, 0.5444, 0.5697], ["O", 0.612, 0.7877, 0.785], ["O", 0.0736, 0.9818, 0.8936], ["O", 0.2243, 0.0608, 0.7378], ["O", 0.7838, 0.1807, 0.8618], ["O", 0.4367, 0.2707, 0.7697], ["O", 0.8064, 0.9421, 0.7721], ["Hf", 0.1342, 0.6054, 0.9142], ["N", 0.6976, 0.7542, 0.8728], ["Hf", 0.1712, 0.125, 0.9065], ["O", 0.9953, 0.1846, 0.934], ["N", 0.0495, 0.9386, 0.7921], ["Zr", 0.5502, 0.594, 0.7668], ["O", 0.1271, 0.6816, 0.6566], ["Hf", 0.4527, 0.8608, 0.746], ["O", 0.7815, 0.2527, 0.5148], ["N", 0.279, 0.2658, 0.8836], ["N", 0.4381, 0.0202, 0.5149], ["N", 0.5485, 0.2275, 0.8557], ["O", 0.1723, 0.7069, 0.8132], ["O", 0.1463, 0.4535, 0.7934], ["Zr", 0.0736, 0.5128, 0.6696], ["Hf", 0.6011, 0.2762, 0.6257], ["O", 0.4082, 0.826, 0.9795], ["Hf", 0.945, 0.9801, 0.7361], ["O", 0.487, 0.9723, 0.5937], ["O", 0.8721, 0.6514, 0.6618], ["O", 0.2699, 0.5116, 0.8715], ["N", 0.5188, 0.724, 0.7032], ["Hf", 0.3606, 0.8648, 0.9207], ["O", 0.2032, 0.2701, 0.5109], ["Hf", 0.3524, 0.1889, 0.5403], ["N", 0.108, 0.6438, 0.9809], ["O", 0.9874, 0.1538, 0.7549], ["O", 0.6624, 0.8524, 0.6394], ["O", 0.3979, 0.9743, 0.6919], ["O", 0.2742, 0.8696, 0.6245], ["O", 0.1605, 0.1518, 0.984], ["O", 0.5154, 0.465, 0.9148], ["Hf", 0.2895, 0.4015, 0.7586], ["O", 0.4633, 0.0442, 0.7768], ["N", 0.698, 0.2133, 0.7646], ["O", 0.908, 0.8265, 0.9773], ["O", 0.7329, 0.3818, 0.5973], ["O", 0.4552, 0.7249, 0.8935], ["O", 0.8601, 0.3812, 0.7827], ["O", 0.2698, 0.7706, 0.5289], ["N", 0.4349, 0.7125, 0.6102], ["N", 0.4853, 0.2292, 0.678], ["Hf", 0.6952, 0.3133, 0.8274], ["Hf", 0.1275, 0.0974, 0.7949], ["O", 0.5964, 0.6501, 0.9759], ["N", 0.8384, 0.6973, 0.5261], ["O", 0.1459, 0.0754, 0.6481], ["Hf", 0.7891, 0.8025, 0.8158], ["O", 0.2733, 0.2866, 0.708], ["O", 0.3001, 0.2979, 0.5888], ["Hf", 0.8376, 0.803, 0.9175], ["O", 0.3099, 0.5382, 0.6436], ["Zr", 0.2464, 0.6753, 0.6028], ["Hf", 0.8859, 0.5474, 0.7606], ["Hf", 0.3651, 0.3918, 0.9211], ["N", 0.7167, 0.3396, 0.6837], ["O", 0.8415, 0.8631, 0.6914], ["Zr", 0.0662, 0.8379, 0.8503], ["Hf", 0.9963, 0.6089, 0.5518], ["Hf", 0.3845, 0.1765, 0.832], ["O", 0.7293, 0.9391, 0.5568], ["O", 0.6628, 0.5934, 0.6492], ["O", 0.6549, 0.9795, 0.8347], ["O", 0.9416, 0.4858, 0.6042], ["Hf", 0.8508, 0.2633, 0.7288], ["Hf", 0.5459, 0.8381, 0.8488], ["Zr", 0.3342, 0.9215, 0.5581], ["Hf", 0.5805, 0.3291, 0.7272], ["N", 0.2361, 0.0639, 0.5611], ["O", 0.6904, 0.1223, 0.6118], ["Hf", 0.3813, 0.1446, 0.7237], ["N", 0.6134, 0.1355, 0.9649], ["O", 0.6148, 0.4348, 0.782], ["Hf", 0.3374, 0.6592, 0.8413], ["Hf", 0.9793, 0.7902, 0.6481], ["N", 0.9883, 0.7044, 0.897], ["Hf", 0.4826, 0.5856, 0.6537], ["N", 0.9778, 0.4343, 0.5169], ["O", 0.6088, 0.9466, 0.7194], ["O", 0.24, 0.2537, 0.7977], ["N", 0.0887, 0.6351, 0.4876], ["N", 0.63, 0.1055, 0.4826], ["O", 0.2581, 0.4967, 0.9549], ["Hf", 0.0668, 0.0754, 0.59], ["Zr", 0.4817, 0.8587, 0.6432], ["O", 0.0054, 0.0014, 0.5247], ["Hf", 0.1899, 0.664, 0.7506], ["O", 0.0237, 0.6275, 0.7325], ["O", 0.8714, 0.883, 0.4746], ["O", 0.5198, 0.6063, 0.8322], ["O", 0.406, 0.2862, 0.9685], ["Hf", 0.1413, 0.3641, 0.8491], ["N", 0.4795, 0.9709, 0.8904], ["N", 0.7827, 0.9948, 0.93], ["N", 0.0053, 0.2387, 0.5799], ["O", 0.0606, 0.8826, 0.6984], ["O", 0.2718, 0.0051, 0.9458], ["N", 0.7817, 0.597, 0.9331], ["Hf", 0.3291, 0.36, 0.6497], ["Hf", 0.2166, 0.9484, 0.6822], ["Zr", 0.8887, 0.5553, 0.8747], ["O", 0.0579, 0.1923, 0.8518], ["O", 0.2298, 0.7594, 0.8909], ["O", 0.3485, 0.5788, 0.7783], ["O", 0.2549, 0.0547, 0.8458], ["N", 0.9265, 0.9589, 0.6137], ["N", 0.8864, 0.6512, 0.8136], ["Hf", 0.6052, 0.0592, 0.5523], ["O", 0.2826, 0.7999, 0.7269], ["Hf", 0.7098, 0.7372, 0.6883], ["O", 0.4926, 0.4194, 0.6255], ["Zr", 0.6173, 0.0907, 0.8934], ["O", 0.1459, 0.3755, 0.6391], ["Hf", 0.6542, 0.0389, 0.7715], ["Zr", 0.8896, 0.8703, 0.5497], ["Hf", 0.1382, 0.3669, 0.5697], ["O", 0.7234, 0.4671, 0.862], ["O", 0.3985, 0.8112, 0.8091], ["O", 0.4029, 0.3316, 0.4849], ["Hf", 0.7766, 0.9963, 0.6454], ["Hf", 0.797, 0.4781, 0.6479], ["O", 0.9277, 0.4276, 0.6979], ["N", 0.0356, 0.4639, 0.8884], ["O", 0.4714, 0.4769, 0.7163], ["O", 0.8388, 0.099, 0.6956], ["Hf", 0.616, 0.5919, 0.8947], ["O", 0.2063, 0.5056, 0.7146], ["O", 0.5156, 0.2143, 0.569], ["N", 0.0235, 0.7627, 0.5832], ["N", 0.8887, 0.8966, 0.86], ["Hf", 0.9051, 0.0688, 0.8866], ["O", 0.7311, 0.6155, 0.7393]]}, "definitions": "The barrier for holes is the channel's valence edge less the insulator's, and that for electrons is the insulator's conduction edge less the channel's. By our own rule, the glass's valence edge passes over one filled level for every 20 anions, which in oxides usually puts it 0.2 to 0.7 eV under the highest, and with nitrogen can put it further. Its conduction edge passes over up to as many empty levels that are spread over fewer than ten atoms.", "run_times": ["r²SCAN and HSE06 on the channel's crystal in our DFT code (8 atoms): 44 s on 16 vCPUs (Intel Xeon).", "melt, quench and vibrations of the glass with PET-MAD, 6 runs (96 atoms): 1,686 to 1,730 s each on 4 vCPUs (AMD EPYC).", "r²SCAN relaxation of the glass in our DFT code, 6 runs (96 atoms): 181 to 949 s each on 16 vCPUs (AMD EPYC, Intel Xeon).", "levels of the glass in our DFT code, once with HSE06 and twice with dielectric-dependent PBE0, 6 runs (96 atoms): 407 to 654 s each on 16 vCPUs (AMD EPYC, Intel Xeon).", "melt and quench of the insulator on the channel with PET-MAD, 10 runs (228 atoms): 990 to 1,280 s each on 16 vCPUs (AMD EPYC).", "r²SCAN relaxation of the stack in our DFT code, 10 runs (228 atoms): 233 to 1,246 s each on 16 vCPUs (AMD EPYC, Intel Xeon)."]}